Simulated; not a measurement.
{"formula": "C12H10Cl2Cu2N2", "space_group": "P2_1/c", "property": "relaxed structure and formation energy", "method": {"name": "r²SCAN+rVV10", "program": "dft", "known_error": "On molecular and organic crystals with hydrogen in our tests, none with a Hubbard U, it put 14 formation energies 0.1 eV per atom below their measured enthalpies, and made volumes 5% too small, on average. Its competing phases and elements may have used any of our builds. Put on one zero, their energies agreed within 0.13 meV per atom in nine of ten, but about one magnetic run in fifty ended in another state."}, "notes": ["The hull is built from a list of measured and predicted phases of these elements, in the same method. Most of those were relaxed by a learned potential and then loosely by DFT, which in a few left the potential's cell as it was.", "In our tests the cohesive energies of 22 transition metals missed by 0.4 eV per atom on average, and a compound carries its elements' errors in proportion.", "The formation energy leaves out zero-point energy, which matters with so much hydrogen.", "An organic compound can lie far above the hull and still keep, since its bonds change only over high barriers.", "The groups are judged by their atoms' distances, and leave out bonds to metals.", "A label such as H1 counts that element's sites, in the structure's order.", "The formation energy is relative to N₂ molecules, H₂ molecules, fcc Cu, graphite and Cl₂ molecules.", "Our list of phases has no other structure of this formula, so none was compared.", "r²SCAN binds monovalent Cu in halides too weakly against divalent Cu and the metal, by 0.3 to 0.5 eV for each Cu atom in our tests against measurement. So it makes the real CuCl, CuBr and CuI unstable, and halides with less Cu too stable.", "r²SCAN+rVV10 puts Cu's and Ag's filled d levels too high, so such a compound's gap is typically 0.6 to 1.1 eV too narrow, and can close."], "values": {"formation_energy_eV_per_atom": -0.086, "energy_above_hull_meV_per_atom": 240, "cohesive_energy_eV_per_atom": 4.96, "band_gap_eV": 0.83, "gap_is_direct": false, "least_direct_gap_eV": 0.86, "density_g_per_cm3": 2.19, "volume_Å3_per_atom": 10.3, "magnetic_order": "none", "covalent_groups_of_non_metals_per_formula_unit": {"C12H10N2": 1}, "dimensions_of_bonding": 2, "is_polar": false, "nearest_neighbours_Å": {"H–C": 1.08, "C–C": 1.35, "N–C": 1.35, "N–Cu": 1.95, "Cu–Cl": 2.3}, "neighbours": {"N": "2 C at 1.35 Å (117° apart) and 1 Cu at 1.95 Å", "H1, H2, H3, H4 and H5": "1 C at 1.08 to 1.09 Å", "Cu": "1 N at 1.95 Å, 3 Cl (1 at 2.30, 1 at 2.38 and 1 at 2.46 Å) and 2 Cu at 2.77 and 2.79 Å [CuNCl₃ tetrahedron, angles 102 to 123°]", "C1 and C6": "1 H at 1.08 Å, 1 N at 1.35 Å and 1 C at 1.38 Å (N–C–C 123 to 124°)", "C2, C3 and C5": "1 H at 1.08 to 1.09 Å and 2 C at 1.35 to 1.44 Å (C–C–C 119 to 125°)", "C4": "3 C (2 at 1.40 and 1 at 1.44 Å)", "Cl": "3 Cu (1 at 2.30, 1 at 2.38 and 1 at 2.46 Å)"}, "lowest_mixture_of_other_formulas": [{"formula": "NH4Cl", "space_group": "P-43m", "share_of_atoms": 0.429, "formation_energy_eV_per_atom": -0.706, "structure_is_from": "the Materials Project"}, {"formula": "C", "share_of_atoms": 0.411}, {"formula": "CH4", "space_group": "I-43m", "share_of_atoms": 0.089, "formation_energy_eV_per_atom": -0.258, "structure_is_from": "the Materials Project"}, {"formula": "Cu", "share_of_atoms": 0.071}], "energy_above_that_mixture_meV_per_atom": 240}, "structure": {"cell": {"a": 3.643, "b": 14.876, "c": 10.673, "beta": 93.97}, "sites": [["N", "4e", 0.1864, 0.1884, 0.4773], ["H", "4e", 0.0985, 0.7076, 0.1943], ["H", "4e", 0.1564, 0.6281, 0.6738], ["H", "4e", 0.2311, 0.0075, 0.1259], ["H", "4e", 0.42, 0.1508, 0.1902], ["H", "4e", 0.4623, 0.1839, 0.6523], ["Cu", "4e", 0.2415, 0.0601, 0.4479], ["C", "4e", 0.0152, 0.2418, 0.3892], ["C", "4e", 0.0182, 0.6665, 0.5983], ["C", "4e", 0.0935, 0.0296, 0.0378], ["C", "4e", 0.125, 0.1246, 0.0124], ["C", "4e", 0.3031, 0.1803, 0.1034], ["C", "4e", 0.3279, 0.2284, 0.583], ["Cl", "4e", 0.2951, 0.5013, 0.1628]], "relaxed_in": "r²SCAN+rVV10", "before_relaxation": {"source": "a measured one from the Crystallography Open Database", "space_group": "P2_1/c", "cell": {"a": 3.782, "b": 15.056, "c": 10.878, "beta": 96.3}, "sites": [["N", "4e", 0.187, 0.1925, 0.4687], ["H", "4e", 0.0845, 0.7213, 0.1896], ["H", "4e", 0.1382, 0.6299, 0.6644], ["H", "4e", 0.1967, 0.0088, 0.1121], ["H", "4e", 0.4046, 0.156, 0.1708], ["H", "4e", 0.447, 0.1958, 0.6349], ["Cu", "4e", 0.231, 0.0626, 0.4402], ["C", "4e", 0.0163, 0.2465, 0.3841], ["C", "4e", 0.0198, 0.6639, 0.6014], ["C", "4e", 0.0871, 0.0292, 0.0366], ["C", "4e", 0.1226, 0.1239, 0.009], ["C", "4e", 0.3012, 0.1794, 0.0964], ["C", "4e", 0.3268, 0.2312, 0.574], ["Cl", "4e", 0.3116, 0.501, 0.1579]]}}, "measured": ["Measured at 298 K: a = 3.782 Å, b = 15.056 Å, c = 10.878 Å and β = 96.30° (Acta Crystallographica E, 2006; COD 2209471). The relaxed volume is 6.3% smaller. In the measured cell, the relaxed fractional coordinates put every atom but H within 0.12 Å of its measured place, and every H within 0.27 Å. A measured place of H is often rough, above all where it was found with X-rays, which hardly see H and put it too near the atom that it is bonded to."], "notes_on_the_results": {"notes": ["DFT reaches this structure both by itself and after a learned potential has taken the relaxation's first steps. No distortion of lower symmetry was looked for, except any that an order of spins or orbitals brings, so the crystal may be unstable against one.", "Its volume ends 6% smaller than in the measured structure from which it began. The calculation leaves out thermal and zero-point expansion.", "Through its 1 N and 3 Cl, Cu shares edges with 2 Cu, and corners with 2 Cu (Cu–Cl–Cu 102°). That count leaves out C.", "The strongest bonds, judged by their lengths, form layers, and the shortest contact between those is H–H at 2.24 Å. Between atoms other than H it is C–C at 3.42 Å.", "No lower state came from starting with parallel or opposed spins.", "The band gap is indirect, from Γ to the zone-boundary point k = (0.5, 0, 0). The least direct gap lies at Γ. Here k is in the reciprocal axes of the conventional cell."]}, "run_times": {"relaxation_and_ground_state": ["The learned potential PET-MAD, first guess at the structure, which DFT may not use (56 atoms): 39 s on 4 vCPUs (AMD EPYC).", "r²SCAN+rVV10 single point, 6 runs (56 atoms): from 9 s (24 k-points, light settings) to 30 s (80 k-points) on 16 vCPUs (AMD EPYC), summing to 2.0 min.", "r²SCAN+rVV10 relaxation, 4 runs (56 atoms): from 17 s (32 k-points, 2 steps) to 72 s (32 k-points, 15 steps) on 16 vCPUs (AMD EPYC), summing to 2.3 min.", "r²SCAN+rVV10 single point with band energies, 2 runs (56 atoms, 56 k-points): 22 s (bands at 21 k-points) and 35 s (bands at 107 k-points) on 16 vCPUs (AMD EPYC).", "Together these used 87 vCPU-minutes."]}}